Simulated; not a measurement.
{"formula": "Mg2NiIr5B2", "space_group": "P4/mbm", "property": "a calculation that gave no result", "of": {"calculation": "a search for hops in a learned potential", "settings": {"ion": "Ir", "by": "vacancy"}}, "method": {"name": "a search for hops in a learned potential, for the crystal as relaxed in r²SCAN", "program": "UPET 0.3.1, and the DFT code"}, "notes": ["The remaining notes are on the crystal's structure and ground state.", "r²SCAN can give a metal moments that are too large, or that the real one lacks, and can choose the wrong order."], "caution": "The crystal's structure or ground state is in some doubt; see the notes after the results.", "structure": {"cell": {"a": 9.326, "c": 2.904}, "sites": [["Mg", "4g", 0.1765, 0.6765, 0], ["Ni", "2a", 0, 0, 0], ["Ir", "2c", 0, 0.5, 0.5], ["Ir", "8j", 0.071, 0.2128, 0.5], ["B", "4g", 0.3729, 0.8729, 0]], "relaxed_in": "r²SCAN", "starting_structure": "a calculated one from the Materials Project"}, "ground_state": {"method": "r²SCAN", "program": "dft", "energy_above_hull_meV_per_atom": 0, "magnetic_order": "antiferromagnetic", "kind_of_order_is_decided_in_this_method": false}, "notes_on_the_results": {"notes": ["No barrier is given for Ir by vacancies, since the lowest path that was found between Ir's own sites needs a hop of 2.90 Å, while Ni's lie 2.55 Å from them, so that a cycle of jumps through those, which isn't tried, may be lower. So DFT had no sound path to calculate. The search ran in the learned potential PET-OMat, in a supercell of 120 atoms that repeats every 8.7 Å, with the crystal's lattice held. The vacancy and its saddles were then relaxed again in a cell of 240 atoms (15.8 Å), whose energies are given. The vacancy is lowest at Ir2. It is 0.18 eV higher at Ir1. Energies are counted from the vacancy's lowest form. The vacancy's lowest hops are one from Ir2 to Ir2, of 2.90 Å along c, with its saddle at 2.15 eV; one from Ir1 to Ir1, of 2.90 Å along c, at 2.51 eV; one from Ir2 to Ir1, of 2.76 Å in the ab plane, at 2.56 eV; one from Ir2 to Ir2, of 2.96 Å along ⟨210⟩, at 3.02 eV; one from Ir2 to Ir2, of 2.85 Å along ⟨110⟩, at 3.62 eV. Of 9 candidate hops, 5 were followed to a saddle. The search dropped 3 of the 9 beforehand, for lying over about 5 eV halfway or for sliding to another resting place. As the potential relaxes them, without DFT, the hops that it followed to a saddle cross the crystal along c at 2.15 eV, which fails a check and may be far off. That figure doesn't count as a value. Every barrier, place, length and energy here, but the perfect crystal's, comes from structures that the learned potential relaxed and DFT didn't. Within one search, any second potential only recalculates the energies, with no atom moved, and its figures aren't given here.", "The remaining notes are on the crystal's structure and ground state.", "The magnetic order is undecided, since the lowest states are too close to rank with confidence."]}, "run_times": {"this_calculation": ["The learned potential PET-OMat, relaxations and nudged elastic bands for a vacancy's hops, then single points of the smaller cell in MACE-MPA-0 (119 atoms, at least 5 paths, minima and saddles relaxed again with 239 atoms): 8.0 min on 16 vCPUs (AMD EPYC)."]}}